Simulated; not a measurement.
{"material": "amorphous SiO₂/largely crystalline HfO₂ with an oxide layer of 75% Lu and 25% Nb", "family": "dipole layers between amorphous silica and largely crystalline hafnia", "design": {"dopant": "Lu", "codopant": "Nb", "share": 25}, "added_cations_1e14_per_cm2": {"Lu": 5.44, "Nb": 1.81}, "method": "Learned potentials made this structure. NEP89 quenched the two films, and PET-MAD relaxed them, and then, with every mass set to 25 u, melted the middle of the stack at 5000 K, held it at 3200 K for 4.5 ps, cooled it to 1400 K in 9 ps and then to 100 K, and relaxed it. r²SCAN at 500 eV (PAW, Γ point, dipole correction) then relaxed it for up to 12 steps, towards 0.12 eV/Å. Atoms tagged 0 stayed where the potentials put them, and those tagged 2 moved as one body. The undoped stacks' and crystalline oxides' values were calculated beforehand in the DFT code, with the same PAW files. A threshold shift is the vacuum step of a blank, which is the same stack with a layer of HfO₂, less this stack's.", "check_against_measurements": "This method missed its check: for six elements, differences between mean shifts were 0.32 V off, where 0.25 was allowed and predicting no change gives 0.44. That supports a large change's direction, and not its size. The other quantities are unchecked. No measured shift was compared for Lu. No measured shift was compared for Nb.", "limits": "There is no silicon channel, gate metal or fixed charge, and the layer was put at the interface by hand. The potentials have no explicit long-range electrostatics. PET-MAD's energies favour large dipoles more than r²SCAN's do, so it probably exaggerates differences between layers. The slab's free faces can set its gap. The melt's height is fixed by an assumed volume for each oxide, which the added thickness mostly repeats.", "note": "This is one small glass. Its step scatters from glass to glass by 0.6 to 1.2 V, depending on the layer, so only the mean of many is a prediction. A state's shares are as the DFT code divides it among the atoms, and another division would give other shares.", "zero_of_the_shifts": "The blank only adds HfO₂ to HfO₂, which should shift nothing, yet its vacuum step lies 0.26 ± 0.05 V from that of the stack with no layer, for an unknown cause. So the zero of these shifts is unsure by about that much, and those from the blank were mostly more negative than the measured ones. This layer's mean shift is negative from the blank and positive from the stack with no layer, so the calculation doesn't show which way it moves a threshold.", "threshold_shift_of_all_cells_V": {"mean": -0.088, "standard_error": 0.078, "cells": 126, "mean_from_the_stack_with_no_layer": 0.186}, "r2SCAN": {"vacuum_step_hafnia_less_silica_eV": -3.67, "slab_gap_eV": 1.667, "highest_filled_state_shares": {"O": 0.95, "Si": 0.05, "Hf": 0.0, "Lu": 0.0, "Nb": 0.0}, "lowest_empty_state_shares": {"O": 0.42, "Si": 0.0, "Hf": 0.57, "Lu": 0.0, "Nb": 0.01}, "threshold_shift_V": 2.38, "largest_force_left_eV_per_angstrom": 0.08, "dopants": {"Lu": {"effective_coordination_number": 5.81, "oxygen_bond_angstrom": 2.24, "share_of_its_oxygens_on_Si": 0.54, "share_of_its_oxygens_on_Hf": 0.31}, "Nb": {"effective_coordination_number": 4.32, "oxygen_bond_angstrom": 1.9, "share_of_its_oxygens_on_Si": 0.33, "share_of_its_oxygens_on_Hf": 0.11}}, "Si_O_Si_bridges": 42, "oxygens_on_one_Si": 13, "O_O_bonds": 0}, "structure_from_the_learned_potentials": {"cell_angstrom": [10.5, 10.5, 29.0], "elements": "O Si O Si O O O Si Si Si Si O O O O O O O Si O O O O O O O O Si Si O O O Si Si Si Si O O O O O Si O Si Si O O Si O O O Si Si Si O O Si O O O O O O O O O O Si Si O O Si O O O Hf Hf O O O O Hf Hf O O Hf O O O Hf Hf O Hf O O O O O O Hf Hf Hf O Hf Hf O O O O O O O O O Hf Hf Hf O O O O Hf Hf O O O Hf O O Hf O Hf Hf O Hf O O O O Hf O O O O O O Lu O O Lu O Nb Lu Nb O Lu O O Lu O O O Lu O O O", "tags": "0001110010001000011100110010001011000011000011100001111111001111101111101221112211222212211111211122221112111111111222212222221111212121221222221111111111111111111111", "positions_angstrom": [[5.39, 8.342, 5.713], [2.246, 3.444, 5.796], [2.34, 6.485, 7.78], [3.532, 8.989, 10.691], [8.849, 5.371, 10.419], [0.646, 8.54, 12.542], [1.194, 2.421, 5.079], [0.856, 8.887, 6.295], [7.481, 5.685, 9.494], [4.861, 2.137, 6.411], [2.404, 6.354, 6.151], [0.125, 1.775, 7.404], [4.488, 2.73, 14.368], [1.341, 10.381, 5.857], [5.27, 7.155, 8.028], [6.27, 3.005, 6.423], [5.158, 4.375, 8.271], [3.665, 2.807, 10.26], [2.721, 1.489, 10.555], [5.713, 4.194, 12.633], [3.773, 2.955, 5.504], [7.704, 4.504, 8.307], [9.478, 9.461, 10.645], [3.747, 5.785, 11.718], [3.962, 6.274, 5.783], [1.108, 8.76, 7.892], [2.291, 7.945, 10.142], [6.443, 4.4, 7.276], [5.823, 9.786, 6.326], [7.312, 9.922, 5.737], [8.177, 1.096, 10.234], [1.628, 7.661, 5.556], [5.312, 5.585, 11.818], [7.166, 2.005, 11.117], [0.986, 2.712, 8.384], [5.941, 8.342, 8.884], [6.418, 5.698, 6.284], [5.719, 9.681, 7.955], [2.305, 1.381, 12.089], [3.199, 8.828, 12.261], [4.353, 1.982, 7.962], [0.433, 1.247, 5.9], [5.031, 0.62, 5.853], [8.786, 10.09, 6.29], [9.784, 9.357, 12.247], [4.85, 8.31, 10.145], [7.029, 9.31, 9.835], [1.553, 7.498, 8.794], [9.752, 8.802, 6.027], [9.444, 0.815, 5.438], [1.853, 4.984, 5.461], [5.762, 3.759, 14.172], [10.408, 5.26, 9.865], [6.763, 6.368, 14.104], [8.58, 8.74, 13.233], [3.358, 0.016, 10.158], [7.937, 8.947, 14.705], [6.157, 2.622, 10.027], [0.121, 3.906, 9.031], [8.699, 10.322, 7.905], [7.398, 7.17, 8.951], [6.23, 5.429, 10.499], [5.95, 6.761, 12.778], [0.217, 6.66, 9.154], [1.468, 1.743, 9.564], [2.088, 3.343, 7.395], [0.7, 5.222, 11.264], [8.354, 10.121, 9.557], [4.835, 2.994, 9.153], [6.482, 1.215, 12.446], [9.249, 1.449, 15.857], [5.295, 6.881, 6.426], [8.122, 5.597, 13.846], [7.758, 0.589, 23.917], [7.429, 9.339, 22.104], [2.328, 9.166, 19.72], [0.174, 3.926, 18.587], [1.458, 4.148, 20.216], [10.198, 0.594, 23.866], [4.901, 9.345, 21.908], [5.761, 5.254, 14.974], [5.467, 3.232, 18.754], [1.067, 4.088, 22.392], [2.506, 4.087, 23.919], [4.948, 7.593, 23.866], [8.903, 5.839, 23.492], [6.848, 4.126, 20.109], [7.757, 4.088, 23.921], [2.18, 2.338, 22.105], [8.275, 2.425, 19.955], [7.999, 9.343, 19.918], [3.833, 7.591, 20.002], [8.502, 5.85, 19.948], [5.368, 6.852, 17.416], [2.507, 0.588, 23.919], [7.139, 2.229, 18.287], [6.684, 9.526, 18.387], [8.786, 9.162, 16.08], [7.43, 2.34, 22.105], [3.652, 5.838, 23.494], [3.653, 9.337, 23.492], [6.317, 4.09, 22.394], [10.296, 2.971, 13.945], [2.846, 5.85, 19.944], [1.027, 5.836, 15.551], [2.179, 9.339, 22.104], [3.812, 9.557, 18.327], [6.752, 7.572, 20.204], [2.921, 6.036, 15.12], [9.374, 4.125, 20.325], [0.529, 4.028, 16.458], [1.871, 0.563, 20.346], [4.764, 3.811, 17.057], [3.978, 4.131, 19.879], [2.704, 2.387, 19.914], [1.066, 0.589, 22.393], [8.903, 2.339, 23.494], [10.198, 4.094, 23.863], [10.152, 2.346, 21.908], [9.223, 7.731, 19.359], [7.758, 7.588, 23.918], [1.067, 7.589, 22.391], [8.903, 9.338, 23.493], [2.507, 7.587, 23.917], [10.151, 9.348, 21.907], [10.151, 5.848, 21.907], [5.28, 8.209, 18.761], [6.942, 2.768, 14.66], [9.083, 10.22, 18.497], [4.157, 5.592, 16.576], [2.18, 5.837, 22.104], [10.045, 8.593, 17.66], [6.317, 7.589, 22.393], [2.613, 5.731, 17.955], [6.316, 0.588, 22.392], [9.315, 5.399, 18.218], [7.43, 5.838, 22.106], [10.198, 7.594, 23.863], [1.366, 7.435, 20.273], [3.652, 2.338, 23.494], [4.902, 2.344, 21.91], [4.947, 4.093, 23.865], [4.948, 0.59, 23.865], [4.901, 5.847, 21.909], [0.367, 7.44, 16.297], [0.535, 5.828, 13.72], [7.572, 0.506, 17.023], [3.926, 10.474, 14.29], [10.103, 0.295, 12.985], [1.927, 10.301, 13.286], [6.912, 7.72, 14.994], [5.371, 1.007, 14.388], [3.306, 0.818, 17.137], [0.321, 2.304, 15.574], [1.238, 9.442, 18.118], [1.969, 6.761, 12.21], [7.343, 0.663, 20.468], [5.353, 0.909, 16.306], [9.498, 4.678, 12.609], [4.312, 1.636, 18.974], [7.166, 10.431, 14.703], [8.246, 2.962, 11.944], [8.477, 1.587, 13.608], [9.749, 2.275, 18.626], [1.702, 1.059, 15.461], [1.917, 2.41, 18.115]]}, "structure_after_r2SCAN": {"cell_angstrom": [10.5, 10.5, 29.0], "elements": "O Si O Si O O O Si Si Si Si O O O O O O O Si O O O O O O O O Si Si O O O Si Si Si Si O O O O O Si O Si Si O O Si O O O Si Si Si O O Si O O O O O O O O O O Si Si O O Si O O O Hf Hf O O O O Hf Hf O O Hf O O O Hf Hf O Hf O O O O O O Hf Hf Hf O Hf Hf O O O O O O O O O Hf Hf Hf O O O O Hf Hf O O O Hf O O Hf O Hf Hf O Hf O O O O Hf O O O O O O Lu O O Lu O Nb Lu Nb O Lu O O Lu O O O Lu O O O", "tags": "0001110010001000011100110010001011000011000011100001111111001111101111101221112211222212211111211122221112111111111222212222221111212121221222221111111111111111111111", "positions_angstrom": [[5.39, 8.342, 5.713], [2.246, 3.444, 5.796], [2.34, 6.485, 7.78], [3.545, 8.983, 10.67], [8.88, 5.43, 10.372], [0.722, 8.536, 12.47], [1.194, 2.421, 5.079], [0.856, 8.887, 6.295], [7.537, 5.753, 9.408], [4.861, 2.137, 6.411], [2.404, 6.354, 6.151], [0.125, 1.775, 7.404], [4.581, 2.828, 14.182], [1.341, 10.381, 5.857], [5.27, 7.155, 8.028], [6.27, 3.005, 6.423], [5.158, 4.375, 8.271], [3.737, 2.787, 10.285], [2.763, 1.487, 10.536], [5.816, 4.293, 12.479], [3.773, 2.955, 5.504], [7.704, 4.504, 8.307], [9.541, 9.408, 10.546], [3.793, 5.801, 11.618], [3.962, 6.274, 5.783], [1.108, 8.76, 7.892], [2.298, 7.945, 10.144], [6.443, 4.4, 7.276], [5.823, 9.786, 6.326], [7.312, 9.922, 5.737], [8.248, 1.054, 10.261], [1.628, 7.661, 5.556], [5.36, 5.677, 11.68], [7.217, 2.05, 10.988], [0.986, 2.712, 8.384], [5.941, 8.342, 8.884], [6.418, 5.698, 6.284], [5.719, 9.681, 7.955], [2.384, 1.374, 12.084], [3.272, 8.845, 12.259], [4.353, 1.982, 7.962], [0.433, 1.247, 5.9], [5.031, 0.62, 5.853], [8.786, 10.09, 6.29], [9.869, 9.334, 12.131], [4.862, 8.292, 10.15], [7.026, 9.32, 9.859], [1.553, 7.498, 8.794], [9.752, 8.802, 6.027], [9.444, 0.815, 5.438], [1.853, 4.984, 5.461], [5.873, 3.846, 14.001], [10.44, 5.28, 9.823], [6.807, 6.49, 13.947], [8.643, 8.727, 13.092], [3.365, 0.005, 10.129], [7.982, 9.025, 14.53], [6.225, 2.625, 9.892], [0.121, 3.906, 9.031], [8.699, 10.322, 7.905], [7.461, 7.231, 8.849], [6.267, 5.526, 10.378], [5.983, 6.87, 12.634], [0.204, 6.677, 9.108], [1.492, 1.777, 9.585], [2.088, 3.343, 7.395], [0.748, 5.267, 11.216], [8.368, 10.084, 9.528], [4.844, 2.997, 9.123], [6.448, 1.302, 12.313], [9.36, 1.564, 15.588], [5.295, 6.881, 6.426], [8.16, 5.706, 13.764], [8.058, 0.896, 23.585], [7.729, 9.646, 21.771], [2.542, 9.474, 19.383], [0.474, 4.196, 18.262], [1.71, 4.435, 19.934], [10.498, 0.901, 23.534], [5.201, 9.652, 21.575], [5.809, 5.351, 14.8], [5.673, 3.523, 18.38], [1.367, 4.396, 22.06], [2.807, 4.394, 23.587], [5.248, 7.9, 23.533], [9.203, 6.146, 23.16], [7.1, 4.445, 19.733], [8.057, 4.396, 23.589], [2.48, 2.646, 21.772], [8.51, 2.708, 19.559], [8.137, 9.632, 19.564], [4.029, 7.858, 19.698], [8.732, 6.112, 19.571], [5.388, 6.9, 17.228], [2.808, 0.895, 23.586], [7.371, 2.557, 17.915], [6.826, 9.752, 18.054], [8.832, 9.27, 15.893], [7.73, 2.647, 21.773], [3.952, 6.145, 23.161], [3.953, 9.644, 23.16], [6.617, 4.397, 22.061], [10.392, 3.031, 13.675], [3.01, 6.138, 19.566], [1.083, 6.117, 15.447], [2.48, 9.646, 21.772], [4.007, 9.795, 17.985], [6.918, 7.85, 19.88], [2.945, 6.24, 14.798], [9.618, 4.414, 19.952], [0.636, 4.208, 16.157], [2.135, 0.871, 20.029], [4.731, 3.94, 16.742], [4.227, 4.479, 19.51], [2.981, 2.683, 19.598], [1.366, 0.896, 22.061], [9.203, 2.646, 23.162], [10.498, 4.401, 23.53], [10.452, 2.653, 21.576], [9.395, 8.034, 19.089], [8.058, 7.896, 23.586], [1.367, 7.896, 22.058], [9.203, 9.646, 23.161], [2.807, 7.894, 23.584], [10.451, 9.655, 21.574], [10.451, 6.155, 21.575], [5.444, 8.405, 18.421], [7.045, 2.844, 14.481], [9.244, 10.517, 18.2], [4.199, 5.734, 16.23], [2.48, 6.144, 21.772], [10.221, 8.877, 17.388], [6.617, 7.896, 22.06], [2.566, 5.891, 17.605], [6.616, 0.895, 22.06], [9.698, 5.778, 17.873], [7.73, 6.145, 21.774], [10.498, 7.901, 23.531], [1.579, 7.733, 19.934], [3.952, 2.645, 23.162], [5.202, 2.652, 21.578], [5.247, 4.4, 23.533], [5.248, 0.897, 23.532], [5.201, 6.154, 21.576], [0.648, 7.89, 15.974], [0.493, 5.92, 13.677], [7.67, 0.745, 16.692], [3.983, 10.599, 14.352], [10.183, 0.276, 12.864], [1.982, 10.292, 13.263], [6.916, 7.838, 14.855], [5.464, 1.11, 14.121], [3.55, 1.072, 16.751], [0.413, 2.472, 15.333], [1.39, 9.772, 17.868], [2.048, 6.751, 12.227], [7.522, 0.979, 20.113], [5.575, 1.127, 16.08], [9.517, 4.764, 12.503], [4.585, 1.915, 18.7], [7.256, 10.52, 14.465], [8.26, 3.033, 11.813], [8.608, 1.624, 13.392], [9.998, 2.558, 18.271], [1.792, 1.239, 15.278], [2.156, 2.741, 17.848]]}, "run_times": ["melt and quench of 2 cells with the learned potential PET-MAD, 64 runs (166 atoms): 3,004 to 6,030 s each on 4 vCPUs (AMD EPYC).", "r²SCAN relaxation, 127 runs (166 atoms): 113 to 1,209 s each on 16 vCPUs (AMD EPYC, Intel Xeon).", "HSE06 single point, 4 runs (166 atoms): 428 to 587 s each on 16 vCPUs (AMD EPYC)."]}